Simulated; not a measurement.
{"material": "amorphous SiO₂/largely crystalline HfO₂ with an oxide layer of 75% Al and 25% V", "family": "dipole layers between amorphous silica and largely crystalline hafnia", "design": {"dopant": "V", "codopant": "Al", "share": 75}, "added_cations_1e14_per_cm2": {"Al": 5.44, "V": 1.81}, "method": "Learned potentials made this structure. NEP89 quenched the two films, and PET-MAD relaxed them, and then, with every mass set to 25 u, melted the middle of the stack at 5000 K, held it at 3200 K for 4.5 ps, cooled it to 1400 K in 9 ps and then to 100 K, and relaxed it. r²SCAN at 500 eV (PAW, Γ point, dipole correction) then relaxed it for up to 12 steps, towards 0.12 eV/Å. Atoms tagged 0 stayed where the potentials put them, and those tagged 2 moved as one body. The undoped stacks' and crystalline oxides' values were calculated beforehand in the DFT code, with the same PAW files. A threshold shift is the vacuum step of a blank, which is the same stack with a layer of HfO₂, less this stack's.", "check_against_measurements": "This method missed its check: for six elements, differences between mean shifts were 0.32 V off, where 0.25 was allowed and predicting no change gives 0.44. That supports a large change's direction, and not its size. The other quantities are unchecked. Measured with Al alone, in other stacks: +40 mV for each 10¹⁴/cm² (Suarez-Segovia et al., IEEE Electron Device Letters), and +0.12 V for 0.56 nm of its oxide (Zheng et al., IEEE Transactions on Electron Devices, 2022). No measured shift was compared for V.", "limits": "There is no silicon channel, gate metal or fixed charge, and the layer was put at the interface by hand. The potentials have no explicit long-range electrostatics. PET-MAD's energies favour large dipoles more than r²SCAN's do, so it probably exaggerates differences between layers. The slab's free faces can set its gap. The melt's height is fixed by an assumed volume for each oxide, which the added thickness mostly repeats.", "note": "This is one small glass. Its step scatters from glass to glass by 0.6 to 1.2 V, depending on the layer, so only the mean of many is a prediction. A state's shares are as the DFT code divides it among the atoms, and another division would give other shares.", "zero_of_the_shifts": "The blank only adds HfO₂ to HfO₂, which should shift nothing, yet its vacuum step lies 0.26 ± 0.05 V from that of the stack with no layer, for an unknown cause. So the zero of these shifts is unsure by about that much, and those from the blank were mostly more negative than the measured ones.", "threshold_shift_of_all_cells_V": {"mean": 0.284, "standard_error": 0.077, "cells": 127, "mean_from_the_stack_with_no_layer": 0.555}, "r2SCAN": {"vacuum_step_hafnia_less_silica_eV": -1.367, "slab_gap_eV": 1.807, "highest_filled_state_shares": {"Si": 0.0, "O": 0.95, "Hf": 0.05, "Al": 0.0, "V": 0.0}, "lowest_empty_state_shares": {"Si": 0.0, "O": 0.24, "Hf": 0.01, "Al": 0.01, "V": 0.74}, "threshold_shift_V": -0.499, "largest_force_left_eV_per_angstrom": 0.086, "dopants": {"Al": {"effective_coordination_number": 4.17, "oxygen_bond_angstrom": 1.784, "share_of_its_oxygens_on_Si": 0.54, "share_of_its_oxygens_on_Hf": 0.54}, "V": {"effective_coordination_number": 4.32, "oxygen_bond_angstrom": 1.757, "share_of_its_oxygens_on_Si": 0.12, "share_of_its_oxygens_on_Hf": 0.62}}, "Si_O_Si_bridges": 39, "oxygens_on_one_Si": 18, "O_O_bonds": 0}, "structure_from_the_learned_potentials": {"cell_angstrom": [10.5, 10.5, 29.0], "elements": "Si O O O O Si O Si O O O O O O O O Si O O O O Si Si O Si Si Si Si O O O O O O O O O Si O O O Si Si O O O Si O Si Si Si Si O O Si O O O O O O O Si Si O O Si Si O Si O O O O O O O Hf O O O O O O Hf Hf Hf Hf Hf Hf Hf O O Hf Hf Hf Hf Hf Hf Hf Hf Hf Hf O O O O O Hf O O O Hf O O Hf O O O O O O O O O O O O O Hf O O Hf O O O O O Hf O O O O O O Al O O V Al Al O O O O O Al O V O O O Al O O Al", "tags": "0000011001100101111111111000100010000001101111100111010010010100111111102211121211121211122221211111122122122111212211122212221222112222111221121111111111111111111111", "positions_angstrom": [[9.438, 1.567, 7.421], [3.667, 6.087, 7.58], [10.252, 8.343, 5.8], [7.912, 2.169, 7.574], [0.241, 3.894, 8.702], [0.25, 6.613, 11.964], [4.923, 3.365, 13.458], [0.986, 3.529, 7.329], [6.335, 0.138, 7.335], [7.009, 5.166, 10.736], [2.452, 2.432, 12.895], [3.45, 8.221, 9.104], [4.907, 9.695, 5.444], [0.655, 1.262, 11.344], [9.073, 8.654, 8.3], [8.886, 5.822, 19.83], [1.252, 6.788, 14.776], [6.413, 0.01, 10.796], [0.744, 5.475, 10.885], [0.622, 10.295, 15.597], [2.007, 10.378, 13.237], [6.467, 6.669, 10.771], [6.765, 5.77, 16.19], [1.353, 6.973, 13.137], [10.152, 4.9, 9.806], [6.342, 1.71, 7.691], [2.511, 9.424, 8.514], [1.383, 8.343, 6.004], [7.508, 9.123, 12.9], [2.467, 2.821, 7.451], [5.47, 8.047, 7.384], [5.261, 2.635, 6.874], [9.182, 3.96, 10.732], [9.355, 0.16, 6.64], [1.267, 4.969, 6.655], [10.402, 2.577, 6.565], [9.43, 6.233, 9.04], [3.481, 10.419, 5.855], [10.253, 1.352, 8.815], [1.546, 10.122, 9.616], [5.42, 6.632, 9.563], [2.72, 5.62, 6.334], [3.452, 10.102, 13.963], [9.449, 6.12, 12.768], [5.818, 1.98, 9.156], [5.902, 7.034, 12.204], [4.063, 2.202, 12.803], [7.583, 8.795, 6.055], [6.082, 9.27, 6.52], [5.945, 1.524, 10.673], [1.277, 1.31, 12.818], [9.225, 7.721, 9.634], [2.229, 6.995, 5.57], [9.307, 10.109, 10.542], [9.071, 9.065, 6.711], [2.196, 9.582, 5.285], [0.035, 1.725, 13.789], [1.453, 8.596, 7.61], [3.56, 4.339, 5.667], [7.696, 7.845, 10.398], [3.37, 10.364, 7.496], [10.286, 7.806, 10.902], [4.518, 7.212, 8.393], [3.714, 2.834, 6.354], [9.472, 3.942, 14.901], [6.466, 4.277, 15.686], [10.141, 2.504, 15.154], [7.74, 3.934, 11.45], [4.433, 0.825, 13.585], [0.154, 0.402, 10.074], [4.49, 1.903, 11.272], [3.457, 1.497, 5.424], [0.266, 9.846, 21.688], [3.771, 2.072, 21.896], [0.384, 6.89, 18.673], [5.442, 3.419, 20.084], [5.534, 1.068, 16.614], [7.269, 0.6, 23.277], [5.442, 8.588, 20.071], [7.265, 9.845, 21.69], [5.858, 5.844, 19.276], [9.038, 8.583, 20.04], [3.43, 0.932, 18.292], [5.517, 7.006, 23.708], [7.281, 4.549, 19.592], [3.769, 0.598, 23.276], [6.236, 8.103, 13.859], [7.264, 9.886, 19.54], [2.176, 7.36, 17.779], [2.017, 8.437, 22.173], [9.018, 3.19, 22.192], [9.016, 4.564, 23.662], [2.019, 1.75, 23.712], [8.828, 7.218, 18.426], [5.518, 8.436, 22.173], [0.192, 9.78, 19.459], [1.87, 0.737, 17.017], [5.338, 2.174, 18.313], [3.774, 4.756, 19.41], [0.288, 4.816, 19.524], [3.865, 9.837, 19.564], [7.267, 5.856, 23.287], [3.767, 5.857, 23.287], [1.144, 2.584, 16.005], [9.017, 7.005, 23.708], [5.516, 9.811, 23.64], [10.315, 7.592, 15.185], [2.015, 4.564, 23.662], [5.519, 3.188, 22.193], [4.405, 8.892, 17.773], [4.101, 3.601, 17.874], [2.016, 3.837, 20.088], [0.267, 5.856, 23.286], [7.099, 8.27, 18.291], [3.766, 4.596, 21.708], [0.268, 0.6, 23.276], [5.6, 0.588, 19.612], [5.56, 6.708, 16.664], [1.975, 5.191, 17.919], [0.266, 4.598, 21.706], [5.517, 4.564, 23.661], [7.268, 4.598, 21.707], [3.672, 6.771, 18.913], [0.268, 2.075, 21.897], [9.02, 9.809, 23.641], [2.016, 7.006, 23.706], [2.037, 8.933, 20.119], [3.768, 7.32, 21.891], [0.267, 7.319, 21.889], [9.018, 8.435, 22.173], [10.277, 3.849, 17.829], [8.961, 0.558, 19.741], [2.019, 3.188, 22.193], [9.019, 1.748, 23.715], [7.267, 7.319, 21.89], [7.27, 2.074, 21.898], [9.192, 1.713, 16.222], [7.935, 5.747, 17.349], [9.099, 2.055, 18.332], [5.52, 1.749, 23.715], [2.019, 9.811, 23.641], [9.17, 3.334, 20.03], [9.669, 9.004, 17.571], [3.763, 9.845, 21.688], [7.087, 2.48, 11.337], [8.682, 5.259, 14.037], [8.549, 9.825, 15.211], [7.611, 4.151, 13.096], [7.289, 0.527, 15.892], [1.113, 4.28, 16.674], [6.436, 3.322, 14.258], [7.234, 3.002, 18.247], [7.088, 1.699, 14.684], [7.669, 0.468, 17.643], [1.113, 5.272, 15.246], [4.292, 8.751, 13.775], [5.426, 7.39, 18.4], [0.512, 1.084, 18.469], [9.95, 9.172, 15.858], [2.336, 7.444, 15.785], [1.662, 9.391, 17.838], [7.469, 6.459, 14.799], [7.788, 9.6, 11.266], [6.208, 9.527, 15.513], [3.253, 10.338, 15.612], [4.773, 9.975, 16.446]]}, "structure_after_r2SCAN": {"cell_angstrom": [10.5, 10.5, 29.0], "elements": "Si O O O O Si O Si O O O O O O O O Si O O O O Si Si O Si Si Si Si O O O O O O O O O Si O O O Si Si O O O Si O Si Si Si Si O O Si O O O O O O O Si Si O O Si Si O Si O O O O O O O Hf O O O O O O Hf Hf Hf Hf Hf Hf Hf O O Hf Hf Hf Hf Hf Hf Hf Hf Hf Hf O O O O O Hf O O O Hf O O Hf O O O O O O O O O O O O O Hf O O Hf O O O O O Hf O O O O O O Al O O V Al Al O O O O O Al O V O O O Al O O Al", "tags": "0000011001100101111111111000100010000001101111100111010010010100111111102211121211121211122221211111122122122111212211122212221222112222111221121111111111111111111111", "positions_angstrom": [[9.438, 1.567, 7.421], [3.667, 6.087, 7.58], [10.252, 8.343, 5.8], [7.912, 2.169, 7.574], [0.241, 3.894, 8.702], [0.42, 6.764, 11.821], [5.018, 3.645, 13.433], [0.986, 3.529, 7.329], [6.335, 0.138, 7.335], [7.086, 5.269, 10.703], [2.575, 2.688, 12.828], [3.45, 8.221, 9.104], [4.907, 9.695, 5.444], [0.81, 1.445, 11.243], [9.073, 8.654, 8.3], [9.112, 6.218, 19.692], [1.441, 7.104, 14.572], [6.482, 0.13, 10.868], [0.87, 5.573, 10.781], [0.84, 10.622, 15.448], [2.172, 10.627, 13.133], [6.503, 6.758, 10.783], [6.96, 6.05, 16.104], [1.546, 7.22, 12.93], [10.222, 4.947, 9.792], [6.342, 1.71, 7.691], [2.511, 9.424, 8.514], [1.383, 8.343, 6.004], [7.631, 9.183, 12.895], [2.467, 2.821, 7.451], [5.47, 8.047, 7.384], [5.261, 2.635, 6.874], [9.289, 4.056, 10.787], [9.355, 0.16, 6.64], [1.267, 4.969, 6.655], [10.402, 2.577, 6.565], [9.43, 6.233, 9.04], [3.481, 10.419, 5.855], [10.253, 1.352, 8.815], [1.578, 10.146, 9.62], [5.433, 6.698, 9.593], [2.72, 5.62, 6.334], [3.613, 10.359, 13.859], [9.636, 6.31, 12.661], [5.88, 2.013, 9.161], [5.989, 7.125, 12.24], [4.185, 2.474, 12.756], [7.583, 8.795, 6.055], [6.082, 9.27, 6.52], [6.036, 1.65, 10.693], [1.424, 1.547, 12.711], [9.248, 7.726, 9.604], [2.229, 6.995, 5.57], [9.396, 10.234, 10.646], [9.071, 9.065, 6.711], [2.196, 9.582, 5.285], [0.177, 1.989, 13.664], [1.453, 8.596, 7.61], [3.56, 4.339, 5.667], [7.751, 7.914, 10.408], [3.37, 10.364, 7.496], [10.4, 7.91, 10.75], [4.518, 7.212, 8.393], [3.714, 2.834, 6.354], [9.683, 4.232, 14.812], [6.559, 4.565, 15.665], [10.344, 2.79, 15.024], [7.828, 4.062, 11.446], [4.593, 1.09, 13.506], [0.224, 0.476, 10.088], [4.599, 2.15, 11.235], [3.457, 1.497, 5.424], [0.502, 10.27, 21.516], [4.006, 2.496, 21.724], [0.607, 7.25, 18.508], [5.67, 3.817, 19.907], [5.759, 1.441, 16.448], [7.505, 1.024, 23.104], [5.668, 8.968, 19.896], [7.501, 10.27, 21.517], [6.055, 6.226, 19.098], [9.273, 8.966, 19.853], [3.653, 1.297, 18.124], [5.753, 7.431, 23.535], [7.507, 4.946, 19.397], [4.004, 1.022, 23.103], [6.33, 8.253, 13.872], [7.478, 10.258, 19.373], [2.376, 7.705, 17.569], [2.253, 8.861, 22.0], [9.254, 3.614, 22.02], [9.252, 4.988, 23.489], [2.255, 2.174, 23.54], [9.052, 7.582, 18.274], [5.754, 8.861, 22.0], [0.427, 10.153, 19.298], [2.084, 1.078, 16.868], [5.561, 2.551, 18.149], [4.013, 5.148, 19.239], [0.51, 5.193, 19.356], [4.096, 10.219, 19.397], [7.503, 6.28, 23.114], [4.003, 6.281, 23.114], [1.349, 2.904, 15.844], [9.253, 7.43, 23.535], [5.752, 10.235, 23.467], [10.512, 7.921, 14.965], [2.251, 4.988, 23.489], [5.755, 3.612, 22.021], [4.647, 9.278, 17.609], [4.314, 3.976, 17.714], [2.246, 4.231, 19.915], [0.503, 6.28, 23.113], [7.326, 8.615, 18.139], [4.002, 5.02, 21.535], [0.504, 1.024, 23.103], [5.822, 0.971, 19.453], [5.8, 7.105, 16.455], [2.189, 5.561, 17.716], [0.502, 5.022, 21.533], [5.753, 4.989, 23.488], [7.504, 5.022, 21.534], [3.884, 7.159, 18.71], [0.504, 2.499, 21.724], [9.256, 10.233, 23.468], [2.252, 7.43, 23.533], [2.268, 9.332, 19.955], [4.004, 7.744, 21.718], [0.502, 7.744, 21.716], [9.254, 8.859, 22.0], [10.508, 4.193, 17.666], [9.176, 0.932, 19.586], [2.255, 3.613, 22.02], [9.254, 2.173, 23.542], [7.503, 7.743, 21.717], [7.506, 2.498, 21.725], [9.394, 2.006, 16.095], [8.092, 6.032, 17.301], [9.318, 2.416, 18.194], [5.756, 2.173, 23.542], [2.255, 10.235, 23.468], [9.401, 3.734, 19.856], [9.894, 9.326, 17.354], [3.999, 10.269, 21.515], [7.182, 2.607, 11.348], [8.862, 5.487, 13.928], [8.758, 10.182, 15.009], [7.727, 4.381, 13.069], [7.537, 0.856, 15.746], [1.322, 4.615, 16.497], [6.533, 3.621, 14.227], [7.466, 3.348, 18.104], [7.289, 2.03, 14.556], [7.863, 0.794, 17.505], [1.313, 5.598, 15.07], [4.437, 9.0, 13.695], [5.642, 7.782, 18.229], [0.736, 1.441, 18.321], [10.157, 9.502, 15.649], [2.511, 7.797, 15.575], [1.868, 9.74, 17.676], [7.706, 6.668, 14.726], [7.868, 9.698, 11.273], [6.431, 9.857, 15.385], [3.447, 10.647, 15.502], [5.003, 10.36, 16.286]]}, "run_times": ["melt and quench of 2 cells with the learned potential PET-MAD, 64 runs (166 atoms): 2,394 to 5,449 s each on 4 vCPUs (AMD EPYC, Intel Xeon).", "r²SCAN relaxation, 128 runs (166 atoms): 111 to 646 s each on 16 vCPUs (AMD EPYC, Intel Xeon).", "HSE06 single point, 4 runs (166 atoms): 408 to 1,117 s each on 16 vCPUs (AMD EPYC, Intel Xeon)."]}